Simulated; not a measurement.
{"material": "amorphous SiO₂/largely crystalline HfO₂ with an oxide layer of 75% Sr and 25% Nb", "family": "dipole layers between amorphous silica and largely crystalline hafnia", "design": {"dopant": "Nb", "codopant": "Sr", "share": 75}, "added_cations_1e14_per_cm2": {"Nb": 1.81, "Sr": 5.44}, "method": "Learned potentials made this structure. NEP89 quenched the two films, and PET-MAD relaxed them, and then, with every mass set to 25 u, melted the middle of the stack at 5000 K, held it at 3200 K for 4.5 ps, cooled it to 1400 K in 9 ps and then to 100 K, and relaxed it. r²SCAN at 500 eV (PAW, Γ point, dipole correction) then relaxed it for up to 12 steps, towards 0.12 eV/Å. Atoms tagged 0 stayed where the potentials put them, and those tagged 2 moved as one body. The undoped stacks' and crystalline oxides' values were calculated beforehand in the DFT code, with the same PAW files. A threshold shift is the vacuum step of a blank, which is the same stack with a layer of HfO₂, less this stack's.", "check_against_measurements": "This method missed its check: for six elements, differences between mean shifts were 0.32 V off, where 0.25 was allowed and predicting no change gives 0.44. That supports a large change's direction, and not its size. The other quantities are unchecked. No measured shift was compared for Nb. Measured with Sr alone, in other stacks: the most negative of five caps of unknown dose (Kirsch et al., Applied Physics Letters, 2008), whose shifts were 0.25 to 0.6 V in size (Sivasubramani et al., VLSI Symposium 2007).", "limits": "There is no silicon channel, gate metal or fixed charge, and the layer was put at the interface by hand. The potentials have no explicit long-range electrostatics. PET-MAD's energies favour large dipoles more than r²SCAN's do, so it probably exaggerates differences between layers. The slab's free faces can set its gap. The melt's height is fixed by an assumed volume for each oxide, which the added thickness mostly repeats.", "note": "This is one small glass. Its step scatters from glass to glass by 0.6 to 1.2 V, depending on the layer, so only the mean of many is a prediction. A state's shares are as the DFT code divides it among the atoms, and another division would give other shares.", "zero_of_the_shifts": "The blank only adds HfO₂ to HfO₂, which should shift nothing, yet its vacuum step lies 0.26 ± 0.05 V from that of the stack with no layer, for an unknown cause. So the zero of these shifts is unsure by about that much, and those from the blank were mostly more negative than the measured ones.", "threshold_shift_of_all_cells_V": {"mean": -0.974, "standard_error": 0.083, "cells": 128, "mean_from_the_stack_with_no_layer": -0.709}, "r2SCAN": {"vacuum_step_hafnia_less_silica_eV": -0.19, "slab_gap_eV": 3.7, "highest_filled_state_shares": {"O": 0.94, "Si": 0.0, "Hf": 0.05, "Sr": 0.01, "Nb": 0.0}, "lowest_empty_state_shares": {"O": 0.35, "Si": 0.0, "Hf": 0.08, "Sr": 0.01, "Nb": 0.55}, "threshold_shift_V": -1.632, "largest_force_left_eV_per_angstrom": 0.068, "dopants": {"Nb": {"effective_coordination_number": 4.4, "oxygen_bond_angstrom": 1.929, "share_of_its_oxygens_on_Si": 0.11, "share_of_its_oxygens_on_Hf": 0.44}, "Sr": {"effective_coordination_number": 4.81, "oxygen_bond_angstrom": 2.496, "share_of_its_oxygens_on_Si": 0.32, "share_of_its_oxygens_on_Hf": 0.52}}, "Si_O_Si_bridges": 46, "oxygens_on_one_Si": 4, "O_O_bonds": 0}, "structure_from_the_learned_potentials": {"cell_angstrom": [10.5, 10.5, 29.0], "elements": "O O Si O O O O O O Si Si Si Si O O Si O Si O O O Si Si O O Si O O Si O O O O Si O Si Si O O Si O O O O O O O O Si O O O Si O O O O Si Si Si Si O Si Si O O O O O Si O O Hf O O Hf O Hf Hf O O O Hf Hf O O Hf O Hf O Hf O O O Hf O Hf O O O O O Hf O O O O O O O O O O O O O O O O Hf O O Hf Hf O O O Hf O O Hf Hf O O O Hf O O Hf Hf O Hf Hf Hf O O O Sr O O Nb O O Sr Sr Sr O Sr O O Sr O Nb", "tags": "1100100101001000111011101110101010011110011010010110010101100001001110102121212121212111222222121111122122221112111121111112112222112222122121221111111111111111111", "positions_angstrom": [[1.267, 4.564, 11.47], [4.312, 8.848, 9.642], [0.344, 5.976, 6.042], [9.718, 9.804, 5.231], [3.425, 4.162, 9.775], [4.152, 6.838, 7.729], [7.251, 0.693, 5.115], [8.907, 4.488, 11.27], [0.529, 8.757, 7.349], [6.743, 9.658, 11.207], [0.458, 9.596, 8.721], [3.5, 6.407, 6.302], [5.562, 5.633, 11.283], [6.832, 5.11, 6.592], [0.654, 3.058, 7.774], [5.507, 4.121, 6.46], [6.875, 10.127, 9.655], [9.519, 8.538, 11.026], [7.954, 5.64, 8.997], [6.113, 8.684, 7.735], [1.86, 2.268, 10.046], [4.853, 3.491, 9.5], [8.32, 5.795, 10.553], [4.323, 5.068, 5.845], [0.282, 8.762, 11.991], [1.695, 9.498, 11.512], [5.069, 3.162, 18.103], [5.189, 3.599, 7.968], [0.62, 2.084, 9.059], [5.562, 2.706, 5.588], [7.03, 6.303, 11.46], [8.28, 10.356, 7.318], [6.215, 0.407, 12.074], [6.818, 10.139, 8.001], [4.544, 0.043, 5.198], [2.335, 3.598, 10.864], [4.458, 3.677, 13.067], [5.675, 8.538, 11.758], [9.606, 9.201, 9.555], [5.759, 1.071, 5.752], [3.595, 9.379, 7.349], [4.398, 6.573, 10.744], [5.18, 2.057, 10.216], [9.48, 6.137, 6.972], [3.307, 3.081, 12.1], [8.721, 3.647, 7.322], [3.735, 7.748, 5.34], [1.612, 9.35, 9.857], [0.486, 8.895, 5.715], [9.812, 2.35, 9.951], [9.403, 6.935, 10.866], [1.92, 6.02, 6.52], [4.563, 8.34, 8.153], [7.688, 2.223, 11.179], [1.916, 9.595, 5.27], [5.912, 4.412, 10.33], [0.292, 7.362, 5.146], [4.25, 8.145, 11.064], [6.167, 1.916, 11.509], [8.717, 0.44, 5.847], [3.476, 9.358, 5.721], [0.119, 4.393, 5.563], [10.071, 3.192, 6.557], [9.16, 2.863, 11.324], [9.642, 1.796, 5.845], [0.574, 0.648, 8.345], [2.963, 8.498, 11.923], [1.824, 0.378, 12.218], [5.751, 2.746, 12.831], [8.234, 5.179, 7.459], [8.194, 9.165, 11.757], [5.866, 0.78, 7.348], [6.653, 5.928, 22.358], [6.526, 8.411, 20.025], [4.904, 7.042, 22.067], [6.607, 6.993, 18.434], [6.651, 4.555, 23.831], [4.956, 4.47, 19.773], [1.405, 3.265, 23.459], [6.935, 9.887, 15.182], [3.155, 4.556, 23.829], [9.763, 9.25, 15.612], [8.404, 8.515, 23.454], [3.211, 1.935, 18.474], [1.406, 9.77, 21.872], [4.899, 0.635, 18.306], [8.492, 4.332, 19.676], [0.116, 1.354, 15.922], [3.152, 5.928, 22.356], [3.153, 9.805, 23.83], [10.154, 0.682, 22.354], [10.154, 4.558, 23.831], [3.154, 2.115, 23.885], [6.654, 7.365, 23.883], [1.513, 9.838, 19.708], [1.405, 4.519, 21.875], [8.057, 9.055, 16.561], [10.21, 5.602, 20.178], [3.097, 5.39, 16.276], [3.062, 5.69, 20.161], [9.988, 4.044, 16.264], [8.402, 4.52, 21.876], [8.404, 3.264, 23.458], [8.486, 8.122, 18.445], [10.154, 2.116, 23.882], [3.153, 7.364, 23.881], [4.904, 1.793, 22.068], [10.154, 7.368, 23.882], [7.845, 0.109, 17.959], [8.353, 5.344, 14.566], [7.576, 2.644, 15.583], [8.402, 9.769, 21.87], [8.41, 2.791, 18.08], [5.009, 5.688, 18.18], [6.699, 0.505, 20.215], [3.117, 0.571, 20.162], [8.403, 7.044, 22.067], [5.073, 8.458, 17.937], [6.71, 5.729, 20.212], [6.687, 1.784, 18.607], [1.712, 3.552, 17.993], [7.889, 5.263, 17.926], [10.463, 2.58, 17.568], [6.653, 0.679, 22.358], [1.152, 8.767, 18.033], [10.266, 3.13, 19.636], [10.153, 9.808, 23.824], [1.405, 8.515, 23.454], [4.903, 9.766, 21.873], [1.405, 1.796, 22.068], [8.237, 9.593, 19.755], [1.411, 4.396, 19.854], [4.905, 4.517, 21.873], [6.654, 2.115, 23.884], [6.654, 9.806, 23.829], [4.904, 8.512, 23.457], [3.112, 8.577, 19.887], [8.403, 1.796, 22.067], [3.153, 0.679, 22.359], [0.891, 10.028, 16.49], [1.403, 7.045, 22.066], [4.841, 9.535, 19.686], [10.153, 5.93, 22.359], [4.905, 3.264, 23.456], [9.834, 2.569, 12.744], [5.946, 4.768, 15.711], [6.729, 3.202, 20.019], [3.01, 7.086, 18.03], [3.257, 3.214, 19.998], [10.089, 10.434, 20.161], [4.323, 4.105, 16.357], [2.448, 10.015, 15.398], [7.044, 7.361, 16.427], [8.62, 0.93, 14.244], [10.419, 4.933, 13.377], [4.743, 10.332, 16.032], [5.022, 5.199, 12.764], [2.028, 1.67, 14.126], [3.775, 3.588, 14.474], [3.542, 2.186, 16.441], [6.485, 6.762, 14.265], [1.41, 0.867, 18.162], [8.068, 4.309, 16.103]]}, "structure_after_r2SCAN": {"cell_angstrom": [10.5, 10.5, 29.0], "elements": "O O Si O O O O O O Si Si Si Si O O Si O Si O O O Si Si O O Si O O Si O O O O Si O Si Si O O Si O O O O O O O O Si O O O Si O O O O Si Si Si Si O Si Si O O O O O Si O O Hf O O Hf O Hf Hf O O O Hf Hf O O Hf O Hf O Hf O O O Hf O Hf O O O O O Hf O O O O O O O O O O O O O O O O Hf O O Hf Hf O O O Hf O O Hf Hf O O O Hf O O Hf Hf O Hf Hf Hf O O O Sr O O Nb O O Sr Sr Sr O Sr O O Sr O Nb", "tags": "1100100101001000111011101110101010011110011010010110010101100001001110102121212121212111222222121111122122221112111121111112112222112222122121221111111111111111111", "positions_angstrom": [[1.237, 4.528, 11.512], [4.297, 8.835, 9.64], [0.344, 5.976, 6.042], [9.718, 9.804, 5.231], [3.39, 4.15, 9.755], [4.152, 6.838, 7.729], [7.251, 0.693, 5.115], [8.921, 4.471, 11.276], [0.529, 8.757, 7.349], [6.715, 9.643, 11.198], [0.458, 9.596, 8.721], [3.5, 6.407, 6.302], [5.575, 5.604, 11.27], [6.832, 5.11, 6.592], [0.654, 3.058, 7.774], [5.507, 4.121, 6.46], [6.862, 10.126, 9.648], [9.508, 8.546, 11.01], [7.968, 5.622, 8.999], [6.113, 8.684, 7.735], [1.838, 2.26, 10.055], [4.82, 3.471, 9.497], [8.345, 5.78, 10.561], [4.323, 5.068, 5.845], [0.256, 8.833, 11.973], [1.712, 9.472, 11.494], [4.968, 3.09, 18.069], [5.189, 3.599, 7.968], [0.609, 2.083, 9.064], [5.562, 2.706, 5.588], [7.038, 6.279, 11.442], [8.28, 10.356, 7.318], [6.193, 0.394, 12.06], [6.818, 10.139, 8.001], [4.544, 0.043, 5.198], [2.314, 3.592, 10.873], [4.444, 3.666, 13.059], [5.645, 8.523, 11.747], [9.598, 9.208, 9.537], [5.759, 1.071, 5.752], [3.595, 9.379, 7.349], [4.423, 6.538, 10.697], [5.146, 2.027, 10.193], [9.48, 6.137, 6.972], [3.32, 3.068, 12.067], [8.721, 3.647, 7.322], [3.735, 7.748, 5.34], [1.614, 9.327, 9.838], [0.486, 8.895, 5.715], [9.786, 2.336, 9.934], [9.412, 6.943, 10.84], [1.92, 6.02, 6.52], [4.563, 8.34, 8.153], [7.654, 2.218, 11.14], [1.916, 9.595, 5.27], [5.896, 4.369, 10.329], [0.292, 7.362, 5.146], [4.233, 8.095, 11.046], [6.138, 1.903, 11.487], [8.717, 0.44, 5.847], [3.476, 9.358, 5.721], [0.119, 4.393, 5.563], [10.071, 3.192, 6.557], [9.132, 2.84, 11.314], [9.642, 1.796, 5.845], [0.574, 0.648, 8.345], [2.914, 8.386, 11.878], [1.967, 0.334, 12.201], [5.732, 2.727, 12.817], [8.234, 5.179, 7.459], [8.165, 9.142, 11.73], [5.866, 0.78, 7.348], [6.545, 5.858, 22.308], [6.416, 8.348, 19.975], [4.796, 6.971, 22.017], [6.501, 6.924, 18.4], [6.544, 4.485, 23.78], [4.847, 4.396, 19.732], [1.298, 3.194, 23.408], [6.888, 9.719, 15.104], [3.047, 4.485, 23.779], [9.708, 9.135, 15.574], [8.297, 8.444, 23.404], [3.117, 1.866, 18.414], [1.299, 9.699, 21.821], [4.802, 0.564, 18.245], [8.402, 4.25, 19.639], [0.043, 1.272, 15.856], [3.045, 5.858, 22.305], [3.046, 9.735, 23.78], [10.046, 0.611, 22.304], [10.046, 4.487, 23.781], [3.047, 2.044, 23.835], [6.547, 7.294, 23.833], [1.406, 9.778, 19.663], [1.298, 4.449, 21.824], [8.008, 8.955, 16.535], [10.101, 5.527, 20.126], [2.972, 5.327, 16.229], [2.959, 5.618, 20.102], [9.881, 3.936, 16.166], [8.295, 4.449, 21.825], [8.297, 3.194, 23.408], [8.4, 8.042, 18.425], [10.046, 2.046, 23.832], [3.046, 7.294, 23.83], [4.796, 1.723, 22.017], [10.046, 7.297, 23.832], [7.742, 0.026, 17.884], [8.257, 5.233, 14.532], [7.406, 2.544, 15.595], [8.295, 9.699, 21.82], [8.33, 2.716, 18.025], [4.899, 5.599, 18.115], [6.6, 0.444, 20.154], [3.018, 0.506, 20.099], [8.296, 6.974, 22.016], [4.969, 8.383, 17.884], [6.596, 5.659, 20.154], [6.592, 1.72, 18.549], [1.612, 3.486, 17.938], [7.794, 5.175, 17.887], [10.381, 2.51, 17.509], [6.546, 0.608, 22.307], [1.04, 8.697, 17.997], [10.179, 3.058, 19.579], [10.046, 9.737, 23.774], [1.298, 8.444, 23.404], [4.796, 9.696, 21.823], [1.298, 1.726, 22.017], [8.131, 9.529, 19.71], [1.31, 4.331, 19.809], [4.797, 4.447, 21.822], [6.547, 2.044, 23.833], [6.547, 9.735, 23.779], [4.797, 8.442, 23.406], [3.011, 8.519, 19.841], [8.296, 1.725, 22.016], [3.046, 0.608, 22.308], [0.819, 9.95, 16.447], [1.296, 6.974, 22.015], [4.735, 9.474, 19.644], [10.045, 5.859, 22.308], [4.797, 3.193, 23.406], [9.782, 2.493, 12.734], [5.86, 4.734, 15.682], [6.634, 3.128, 19.962], [2.886, 7.019, 17.988], [3.152, 3.135, 19.944], [9.98, 10.377, 20.102], [4.239, 4.085, 16.354], [2.394, 9.924, 15.389], [6.985, 7.265, 16.408], [8.535, 0.882, 14.261], [10.408, 4.782, 13.541], [4.703, 10.172, 16.01], [5.013, 5.184, 12.743], [2.046, 1.61, 14.149], [3.731, 3.586, 14.445], [3.453, 2.144, 16.379], [6.465, 6.756, 14.244], [1.309, 0.796, 18.101], [7.936, 4.217, 16.084]]}, "run_times": ["melt and quench of 2 cells with the learned potential PET-MAD, 64 runs (163 atoms): 3,030 to 8,620 s each on 4 vCPUs (AMD EPYC, Intel Xeon).", "r²SCAN relaxation, 128 runs (163 atoms): 146 to 1,236 s each on 16 vCPUs (AMD EPYC, Intel Xeon).", "HSE06 single point, 4 runs (163 atoms): 432 to 804 s each on 16 vCPUs (AMD EPYC)."]}